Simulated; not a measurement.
{"material": "La(111) on Mg-ended KMgF₃(001) (cubic perovskite structure)", "family": "metal films on ceramics with which they would react", "design": {"metal": "La(111)", "substrate": "KMgF3(001):Mg"}, "interface": "La(111) on Mg-ended KMgF₃(001) (cubic perovskite structure)", "metal_structure": "fcc", "model": "A clean film on a clean face, at 0 K. It is strained to a common cell with at least six of its atoms to a layer, and never to a smaller one or a multiple of that, even where the two lattices match, so it usually meets the face at many different sites. The work of adhesion is the work to part them, or twice the metal's surface energy if that is less. The contact angle follows from it by the Young–Dupré equation.", "method": "r²SCAN+rVV10 with PAW at 450 eV, in the DFT code. The learned potential PET-MAD searched for the face's reconstruction and the film's placing, and DFT relaxed the lowest that it found, with the ceramic's lower half held and the film's outer layers rigid. There is no dipole correction. Each material's crystal and surface energy, and an insulator's band edges, were calculated once beforehand, and aren't among this design's timed runs.", "check_against_measurements": {"summary": "This method failed its check. On 45 pairs that would react, changes in the work of adhesion were 1.3 J/m² from those of liquid drops, mostly read at second hand, where 0.45 was allowed and predicting none gives 0.94. Under half of the large changes had the right sign. The drops' works were divided by 0.78, for temperature. A real drop lies on the products of its reaction, while this film lies on the unreacted crystal. The angle was not scored, and the height and any barrier are unchecked.", "properties": {}}, "known_limit": "The work to part is the strained film's, while the metal's surface energy is the unstrained one. The contact angle, the cap on the work of adhesion and any interface energy therefore mix the two, and may be biased where the strain changes the film's area by over 5%, as it does in this cell. The size of that bias wasn't calculated.", "warnings": ["This face's ending names its highest atoms, or an ionic crystal's highest cation, which needn't make up its whole outer plane.", "To fit the cell, the film is strained by over 7% in one direction, far more than a thick film would hold. The work to part is that strained film's, while the metal's surface energy, which sets the contact angle and caps the work of adhesion, is the unstrained one."], "caution": "Some of these results are doubtful; see the notes after them.", "work_of_adhesion_J_per_m2": 0.74, "work_to_part_J_per_m2": 0.74, "work_to_part_before_sides_relax_J_per_m2": 1.12, "work_to_part_by_PET_MAD_J_per_m2": 0.66, "given_back_as_sides_relax_J_per_m2": {"film": 0.21, "ceramic": 0.16}, "contact_angle_degrees": 97, "metal_surface_energy_J_per_m2": 0.85, "ceramic_surface_energy_mean_of_both_faces_J_per_m2": 0.71, "first_layer_above_highest_ceramic_atom_angstrom": 2.78, "first_layer_to_nearest_ceramic_atom": {"La–K": {"least_angstrom": 4.11, "mean_angstrom": 5.12, "film_atoms": 13, "film_atoms_near_the_least": 4, "near_means_within_angstrom": 0.35}, "La–F": {"least_angstrom": 2.59, "mean_angstrom": 3.25, "film_atoms": 13, "film_atoms_near_the_least": 7, "near_means_within_angstrom": 0.35}, "La–Mg": {"least_angstrom": 3.24, "mean_angstrom": 3.57, "film_atoms": 13, "film_atoms_near_the_least": 8, "near_means_within_angstrom": 0.35}}, "in_the_top_angstrom_of_a_cell_of_the_bare_face": "2 F and 1 Mg", "area_angstrom2": 141.3, "film_principal_strains": [0.0147, -0.0959], "angle_as_laid_between_film_shortest_in_plane_bond_and_face_shortest_repeat_degrees": 5.2, "k_mesh": [3, 2, 1], "electron_barrier_with_HSE06_edges_eV": 2.53, "ceramic_HSE06_gap_on_its_mesh_eV": 9.72, "barrier_range_over_the_middle_atoms_eV": 0.24, "barrier_definition": "The bulk's HSE06 conduction edge, lined up on the electrostatic potential at the slab's middle atoms, less the slab's r²SCAN+rVV10 Fermi level. The range is the span of those atoms' line-ups. That span is between single sites of a thin, relaxed slab, and isn't the mean's error. In 173 test designs the innermost atoms alone moved the mean by at most about 0.25 eV.", "bulk_HSE06_and_r2SCAN_edges_seconds_on_16_CPUs": 21, "crystals": ["KMgF₃ is indexed in Pm-3m, with a = 3.962 Å, as DFT relaxed it. It started from the Crystallography Open Database's entry 9006966, which PET-MAD relaxed first."], "structure_relaxed_by_PET_MAD": {"cell_angstrom": [[3.962, 7.924, 0.0], [-15.849, 3.962, 0.0], [0.0, 0.0, 33.05]], "elements": ["K", "K", "K", "K", "K", "K", "K", "K", "K", "F", "F", "F", "F", "F", "F", "F", "F", "F", "Mg", "Mg", "Mg", "Mg", "Mg", "Mg", "Mg", "Mg", "Mg", "F", "F", "F", "F", "F", "F", "F", "F", "F", "F", "F", "F", "F", "F", "F", "F", "F", "F", "K", "K", "K", "K", "K", "K", "K", "K", "K", "F", "F", "F", "F", "F", "F", "F", "F", "F", "Mg", "Mg", "Mg", "Mg", "Mg", "Mg", "Mg", "Mg", "Mg", "F", "F", "F", "F", "F", "F", "F", "F", "F", "F", "F", "F", "F", "F", "F", "F", "F", "F", "K", "K", "K", "K", "K", "K", "K", "K", "K", "F", "F", "F", "F", "F", "F", "F", "F", "F", "Mg", "Mg", "Mg", "Mg", "Mg", "Mg", "Mg", "Mg", "Mg", "F", "F", "F", "F", "F", "F", "F", "F", "F", "F", "F", "F", "F", "F", "F", "F", "F", "F", "La", "La", "La", "La", "La", "La", "La", "La", "La", "La", "La", "La", "La", "La", "La", "La", "La", "La", "La", "La", "La", "La", "La", "La", "La", "La", "La", "La", "La", "La", "La", "La", "La", "La", "La", "La", "La", "La", "La", "La", "La", "La", "La", "La", "La", "La", "La", "La", "La", "La", "La", "La"], "positions_angstrom": [[-11.886, 3.962, 5.567], [-11.886, 7.924, 5.567], [-7.924, 3.962, 5.567], [-7.924, 7.924, 5.567], [-3.962, 3.962, 5.567], [-3.962, 7.924, 5.567], [-15.848, 3.962, 5.567], [0.0, 3.962, 5.567], [0.0, 7.924, 5.567], [-9.906, 5.943, 5.5], [-9.906, 9.905, 5.5], [-5.943, 5.943, 5.5], [-5.943, 9.905, 5.5], [-1.981, 5.943, 5.5], [-5.943, 1.981, 5.5], [-13.868, 5.943, 5.5], [1.981, 5.943, 5.5], [-1.981, 1.981, 5.5], [-9.905, 5.943, 7.466], [-9.905, 9.906, 7.466], [-5.943, 5.943, 7.466], [-5.943, 9.906, 7.466], [-1.981, 5.943, 7.466], [-5.943, 1.981, 7.466], [-13.867, 5.943, 7.466], [1.981, 5.943, 7.466], [-1.981, 1.981, 7.466], [-11.886, 5.943, 7.494], [-11.886, 9.905, 7.494], [-7.924, 5.943, 7.494], [-7.924, 9.905, 7.494], [-3.962, 5.943, 7.494], [-7.924, 1.981, 7.494], [0.0, 1.981, 7.494], [0.0, 5.943, 7.494], [-3.962, 1.981, 7.494], [-9.905, 3.962, 7.494], [-9.905, 7.924, 7.494], [-5.943, 3.962, 7.494], [-5.943, 7.924, 7.494], [-1.981, 3.962, 7.494], [-1.981, 7.924, 7.494], [-13.868, 3.962, 7.494], [1.981, 3.962, 7.494], [1.981, 7.924, 7.494], [-11.886, 3.962, 9.465], [-11.886, 7.924, 9.465], [-7.924, 3.962, 9.465], [-7.924, 7.924, 9.465], [-3.962, 3.962, 9.465], [-3.962, 7.924, 9.465], [0.0, 0.0, 9.465], [0.0, 3.962, 9.465], [0.0, 7.924, 9.465], [-9.905, 5.943, 9.465], [-9.905, 9.905, 9.465], [-5.943, 5.943, 9.465], [-5.943, 9.905, 9.465], [-1.981, 5.943, 9.465], [-5.943, 1.981, 9.465], [-13.867, 5.943, 9.465], [1.981, 5.943, 9.465], [-1.981, 1.981, 9.465], [-9.911, 5.938, 11.417], [-9.908, 9.909, 11.428], [-5.944, 5.939, 11.421], [-5.946, 9.899, 11.422], [-1.984, 5.945, 11.437], [-5.946, 1.983, 11.437], [-13.863, 5.95, 11.419], [1.987, 5.951, 11.421], [-1.976, 1.987, 11.433], [-11.888, 5.943, 11.488], [-11.881, 9.91, 11.496], [-7.929, 5.935, 11.513], [-7.929, 9.904, 11.508], [-3.964, 5.943, 11.508], [-7.927, 1.975, 11.503], [0.007, 1.987, 11.508], [0.001, 5.949, 11.518], [-3.963, 1.985, 11.526], [-9.91, 3.954, 11.508], [-9.906, 7.924, 11.506], [-5.943, 3.96, 11.506], [-5.949, 7.917, 11.501], [-1.982, 3.965, 11.505], [-1.983, 7.926, 11.521], [-13.865, 3.966, 11.511], [1.986, 3.968, 11.502], [1.984, 7.932, 11.509], [-11.903, 3.946, 13.388], [-11.866, 7.934, 13.379], [-7.925, 3.936, 13.378], [-7.938, 7.925, 13.366], [-3.952, 3.95, 13.398], [-3.953, 7.918, 13.386], [0.012, 0.016, 13.386], [-0.002, 3.984, 13.373], [-0.007, 7.934, 13.382], [-9.952, 5.934, 13.462], [-9.92, 9.908, 13.502], [-5.944, 5.93, 13.479], [-5.954, 9.871, 13.475], [-2.005, 5.931, 13.52], [-5.984, 2.007, 13.522], [-13.832, 5.955, 13.48], [2.034, 5.946, 13.466], [-1.943, 2.003, 13.505], [-9.945, 5.907, 15.407], [-9.892, 9.905, 15.501], [-5.972, 5.921, 15.424], [-6.027, 9.901, 15.434], [-1.997, 5.951, 15.536], [-5.947, 1.974, 15.532], [-13.825, 5.984, 15.427], [2.068, 5.933, 15.411], [-1.979, 2.045, 15.5], [-11.885, 5.96, 15.619], [-11.85, 9.785, 15.561], [-7.939, 5.89, 15.489], [-7.948, 9.975, 15.499], [-4.002, 5.936, 15.591], [-7.987, 1.916, 15.577], [0.038, 2.0, 15.589], [0.072, 6.075, 15.486], [-3.941, 1.855, 15.45], [-9.788, 3.936, 15.459], [-9.713, 7.883, 15.524], [-5.916, 3.965, 15.577], [-5.988, 7.9, 15.537], [-1.774, 3.995, 15.523], [-2.001, 7.921, 15.478], [-14.029, 4.002, 15.543], [1.82, 3.986, 15.499], [2.066, 7.934, 15.509], [-15.603, 11.762, 17.511], [-11.748, 15.874, 17.722], [-11.57, 12.295, 17.818], [-18.052, 13.665, 19.377], [-17.396, 10.089, 19.293], [-14.496, 13.992, 19.338], [-20.131, 12.067, 17.769], [-16.442, 16.303, 18.102], [-23.828, 14.321, 18.734], [-24.039, 11.408, 17.748], [-20.314, 15.812, 17.835], [-27.706, 13.28, 18.574], [-23.585, 17.74, 18.453], [-12.414, 13.288, 21.542], [-13.568, 10.342, 20.849], [-9.544, 14.814, 20.935], [-15.842, 15.816, 21.691], [-16.253, 12.287, 21.686], [-12.412, 16.573, 21.686], [-19.398, 14.909, 21.727], [-19.734, 11.075, 21.491], [-22.238, 16.796, 21.07], [-22.133, 13.29, 21.065], [-18.724, 17.937, 20.762], [-25.592, 15.324, 21.171], [-25.815, 12.104, 21.154], [-11.104, 15.277, 24.53], [-11.409, 11.925, 24.53], [-11.714, 8.572, 24.53], [-14.152, 17.411, 24.53], [-14.457, 14.058, 24.53], [-14.762, 10.706, 24.53], [-17.504, 16.192, 24.53], [-17.809, 12.839, 24.53], [-20.552, 18.325, 24.53], [-20.857, 14.972, 24.53], [-21.162, 11.62, 24.53], [-23.905, 17.106, 24.53], [-24.21, 13.753, 24.53], [-13.542, 12.23, 27.55], [-9.885, 16.801, 27.55], [-10.19, 13.449, 27.55], [-16.59, 14.363, 27.55], [-16.895, 11.01, 27.55], [-13.238, 15.582, 27.55], [-19.943, 13.144, 27.55], [-16.285, 17.716, 27.55], [-22.99, 15.277, 27.55], [-23.295, 11.925, 27.55], [-19.638, 16.496, 27.55], [-26.343, 14.058, 27.55], [-22.686, 18.63, 27.55]]}, "structure_relaxed_by_DFT": {"cell_angstrom": [[3.962, 7.924, 0.0], [-15.849, 3.962, 0.0], [0.0, 0.0, 33.05]], "elements": ["K", "K", "K", "K", "K", "K", "K", "K", "K", "F", "F", "F", "F", "F", "F", "F", "F", "F", "Mg", "Mg", "Mg", "Mg", "Mg", "Mg", "Mg", "Mg", "Mg", "F", "F", "F", "F", "F", "F", "F", "F", "F", "F", "F", "F", "F", "F", "F", "F", "F", "F", "K", "K", "K", "K", "K", "K", "K", "K", "K", "F", "F", "F", "F", "F", "F", "F", "F", "F", "Mg", "Mg", "Mg", "Mg", "Mg", "Mg", "Mg", "Mg", "Mg", "F", "F", "F", "F", "F", "F", "F", "F", "F", "F", "F", "F", "F", "F", "F", "F", "F", "F", "K", "K", "K", "K", "K", "K", "K", "K", "K", "F", "F", "F", "F", "F", "F", "F", "F", "F", "Mg", "Mg", "Mg", "Mg", "Mg", "Mg", "Mg", "Mg", "Mg", "F", "F", "F", "F", "F", "F", "F", "F", "F", "F", "F", "F", "F", "F", "F", "F", "F", "F", "La", "La", "La", "La", "La", "La", "La", "La", "La", "La", "La", "La", "La", "La", "La", "La", "La", "La", "La", "La", "La", "La", "La", "La", "La", "La", "La", "La", "La", "La", "La", "La", "La", "La", "La", "La", "La", "La", "La", "La", "La", "La", "La", "La", "La", "La", "La", "La", "La", "La", "La", "La"], "positions_angstrom": [[-11.886, 3.962, 5.567], [-11.886, 7.924, 5.567], [-7.924, 3.962, 5.567], [-7.924, 7.924, 5.567], [-3.962, 3.962, 5.567], [-3.962, 7.924, 5.567], [-15.848, 3.962, 5.567], [0.0, 3.962, 5.567], [0.0, 7.924, 5.567], [-9.906, 5.943, 5.5], [-9.906, 9.905, 5.5], [-5.943, 5.943, 5.5], [-5.943, 9.905, 5.5], [-1.981, 5.943, 5.5], [-5.943, 1.981, 5.5], [-13.868, 5.943, 5.5], [1.981, 5.943, 5.5], [-1.981, 1.981, 5.5], [-9.905, 5.943, 7.466], [-9.905, 9.906, 7.466], [-5.943, 5.943, 7.466], [-5.943, 9.906, 7.466], [-1.981, 5.943, 7.466], [-5.943, 1.981, 7.466], [-13.867, 5.943, 7.466], [1.981, 5.943, 7.466], [-1.981, 1.981, 7.466], [-11.886, 5.943, 7.494], [-11.886, 9.905, 7.494], [-7.924, 5.943, 7.494], [-7.924, 9.905, 7.494], [-3.962, 5.943, 7.494], [-7.924, 1.981, 7.494], [0.0, 1.981, 7.494], [0.0, 5.943, 7.494], [-3.962, 1.981, 7.494], [-9.905, 3.962, 7.494], [-9.905, 7.924, 7.494], [-5.943, 3.962, 7.494], [-5.943, 7.924, 7.494], [-1.981, 3.962, 7.494], [-1.981, 7.924, 7.494], [-13.868, 3.962, 7.494], [1.981, 3.962, 7.494], [1.981, 7.924, 7.494], [-11.886, 3.962, 9.465], [-11.886, 7.924, 9.465], [-7.924, 3.962, 9.465], [-7.924, 7.924, 9.465], [-3.962, 3.962, 9.465], [-3.962, 7.924, 9.465], [0.0, 0.0, 9.465], [0.0, 3.962, 9.465], [0.0, 7.924, 9.465], [-9.905, 5.943, 9.465], [-9.905, 9.905, 9.465], [-5.943, 5.943, 9.465], [-5.943, 9.905, 9.465], [-1.981, 5.943, 9.465], [-5.943, 1.981, 9.465], [-13.867, 5.943, 9.465], [1.981, 5.943, 9.465], [-1.981, 1.981, 9.465], [-9.912, 5.934, 11.429], [-9.91, 9.912, 11.44], [-5.948, 5.939, 11.439], [-5.948, 9.895, 11.442], [-1.988, 5.944, 11.45], [-5.952, 1.981, 11.454], [-13.87, 5.946, 11.433], [1.974, 5.946, 11.433], [-1.982, 1.984, 11.448], [-11.889, 5.938, 11.453], [-11.89, 9.907, 11.464], [-7.929, 5.934, 11.459], [-7.926, 9.902, 11.451], [-3.97, 5.942, 11.473], [-7.932, 1.975, 11.464], [-0.003, 1.988, 11.46], [-0.01, 5.946, 11.451], [-3.97, 1.982, 11.478], [-9.909, 3.949, 11.469], [-9.91, 7.923, 11.461], [-5.949, 3.962, 11.466], [-5.949, 7.916, 11.458], [-1.992, 3.963, 11.457], [-1.991, 7.926, 11.474], [-13.871, 3.967, 11.45], [1.98, 3.963, 11.457], [1.979, 7.93, 11.456], [-11.907, 3.937, 13.423], [-11.873, 7.928, 13.398], [-7.927, 3.924, 13.4], [-7.951, 7.937, 13.369], [-3.959, 3.942, 13.414], [-3.957, 7.913, 13.425], [-0.007, 0.022, 13.412], [-0.032, 3.979, 13.403], [-0.002, 7.947, 13.393], [-9.918, 5.92, 13.41], [-9.878, 9.942, 13.43], [-5.965, 5.95, 13.448], [-5.955, 9.856, 13.452], [-1.989, 5.928, 13.458], [-5.993, 2.011, 13.469], [-13.866, 5.936, 13.421], [1.941, 5.947, 13.408], [-1.969, 1.998, 13.455], [-9.972, 5.89, 15.357], [-9.934, 9.938, 15.442], [-6.003, 5.915, 15.402], [-6.027, 9.904, 15.438], [-1.989, 5.972, 15.477], [-6.008, 1.914, 15.495], [-13.836, 5.977, 15.375], [2.085, 5.945, 15.36], [-1.956, 2.03, 15.469], [-11.898, 5.933, 15.384], [-11.86, 9.86, 15.222], [-7.956, 5.972, 15.421], [-7.97, 9.841, 15.357], [-4.018, 5.888, 15.484], [-7.994, 1.824, 15.501], [0.014, 2.023, 15.464], [0.039, 5.93, 15.518], [-3.983, 2.08, 15.466], [-9.758, 3.931, 15.368], [-9.795, 7.899, 15.38], [-5.919, 3.949, 15.442], [-6.0, 7.879, 15.546], [-2.038, 3.999, 15.379], [-1.889, 7.908, 15.275], [-14.014, 4.006, 15.502], [1.841, 3.98, 15.377], [1.835, 7.947, 15.332], [-15.405, 11.706, 17.534], [-11.423, 15.972, 17.697], [-11.137, 12.338, 18.035], [-17.828, 13.677, 19.363], [-17.696, 10.349, 19.304], [-14.096, 13.985, 19.381], [-20.373, 12.086, 17.934], [-16.077, 15.896, 17.516], [-23.557, 14.383, 18.914], [-24.142, 11.63, 17.482], [-20.427, 15.88, 17.961], [-27.885, 13.342, 18.696], [-23.575, 17.808, 18.483], [-12.361, 13.494, 21.882], [-13.401, 10.565, 21.166], [-9.421, 14.945, 21.25], [-15.671, 15.774, 21.669], [-16.254, 12.464, 21.941], [-12.123, 16.782, 21.622], [-19.396, 14.991, 21.776], [-19.491, 11.37, 21.836], [-22.026, 16.79, 21.635], [-22.443, 13.063, 21.471], [-18.488, 17.764, 20.44], [-25.39, 15.508, 21.566], [-25.861, 12.104, 21.051], [-11.222, 15.037, 24.667], [-11.527, 11.684, 24.667], [-11.832, 8.332, 24.667], [-14.27, 17.17, 24.667], [-14.574, 13.818, 24.667], [-14.879, 10.465, 24.667], [-17.622, 15.951, 24.667], [-17.927, 12.598, 24.667], [-20.67, 18.084, 24.667], [-20.975, 14.732, 24.667], [-21.28, 11.379, 24.667], [-24.023, 16.865, 24.667], [-24.327, 13.513, 24.667], [-13.66, 11.989, 27.687], [-10.003, 16.561, 27.687], [-10.308, 13.208, 27.687], [-16.708, 14.122, 27.687], [-17.013, 10.77, 27.687], [-13.355, 15.341, 27.687], [-20.06, 12.903, 27.687], [-16.403, 17.475, 27.687], [-23.108, 15.037, 27.687], [-23.413, 11.684, 27.687], [-19.756, 16.256, 27.687], [-26.461, 13.818, 27.687], [-22.804, 18.389, 27.687]]}, "notes_on_the_results": {"warnings": ["The first layer's atoms have moved sideways against one another by 0.7 Å in rms, so that layer has turned or rearranged under the rest of the film, and the results are for that structure. In PET-MAD this placing takes 0.66 J/m² to part, against a median of 0.61 for all 16.", "By PET-MAD's energies of known phases, these two would react, by 0.06 eV an atom. This is their contact before any new phase has grown."]}, "run_times": ["search of a film's placings with PET-MAD (187 atoms): 149 s on 16 vCPUs (Intel Xeon).", "r²SCAN+rVV10 relaxation of a slab, 5 runs (52 to 187 atoms): 203 to 2,172 s each on 16 vCPUs (AMD EPYC, Intel Xeon).", "r²SCAN+rVV10 levels of a slab (187 atoms): 314 s on 16 vCPUs (AMD EPYC)."]}